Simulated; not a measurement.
{"formula": "Mo0.381Cr0.619Si2", "space_group": "P6_222", "property": "random alloy", "of": {"alloy": "Mo1-xCrxSi2", "x": 0.619}, "method": {"name": "r²SCAN on a special quasirandom cell of 126 atoms, at 0 K and without the entropy of mixing; the gap is HSE06's without spin–orbit coupling, self-consistent on one k-point, plus what a dense mesh adds in the end members, and with degenerate band edges averaged", "program": "The DFT code, and icet 4.0 for the arrangement", "known_error": "In our tests on eight compounds of Cr, Fe, Co or Ni without moments, HSE06's gap was always wider than the measured one, by 0.5 to 2.3 eV, about as much as it lay above plain r²SCAN's; in 15 alloys, mostly of tetrahedral semiconductors, its bowing was 0.2 eV off on average."}, "notes": ["The distances are means over each shared site's 10 nearest atoms.", "r²SCAN puts the magnetic metals Cr, Fe and Co too low in energy beside many of their compounds, so one that has been made can seem unstable, most of all where that element is among its competing phases. In our tests, the formation energies of CoSb, Co₂P, Zr₂Co, HfCo₂, FeGe, FeSi and Cr₃Si lay about 0.1 to 0.2 eV per atom above measured ones, but those of Pt's alloys with Cr or Fe (CrPt₃, FePt, FePt₃ and Fe₃Pt) lay about as far below."], "structure": {"cell": {"a": 4.46, "c": 6.42}, "sites": [[{"Mo": 0.381, "Cr": 0.619}, "3c", 0.5, 0, 0], ["Si", "6i", 0.1651, 0.3302, 0]], "relaxed_in": "r²SCAN", "starting_structure": "one between the relaxed MoSi2 and CrSi2, both begun in the structure of MoSi2, which is a calculated one from the Materials Project"}, "values": {"band_gap_eV": 1.15, "band_gap_with_spin_orbit_eV": null, "gap_type": "indirect", "valence_top_at": "L", "conduction_bottom_at": "M", "least_direct_gap_eV": 1.48, "gaps_to_the_conduction_edge_at_other_points_eV": {"K": 1.5}, "bowing_at_this_x_eV": -0.39, "end_members_gaps_in_this_structure_eV": {"MoSi2": 0.54, "CrSi2": 1.38}, "mixing_energy_meV_per_atom": 21.9, "interaction_parameter_eV_per_shared_site": 0.279, "formation_energy_eV_per_atom": -0.298, "density_g_per_cm3": 5.63, "volume_Å3_per_atom": 12.29, "volume_above_vegards_law_percent": 0.6, "mean_nearest_neighbour_distances_Å": {"Mo–Si": 2.58, "Cr–Si": 2.53}}, "ground_state": {"method": "r²SCAN", "program": "dft", "energy_above_hull_meV_per_atom": 47}, "notes_on_the_results": {"notes": ["The gap with spin–orbit coupling has no value, since an end member's gap in r²SCAN is too narrow for the coupling's change to be told. Taken as it stands, the coupling's change of 0.00 eV would give 1.15 eV.", "Among measured and predicted phases the hull is of CrSi2 (I4/mmm) and MoSi2 (I4/mmm), and lies 25 meV per atom below the end members in this structure, from which the mixing energy is taken.", "The structure is the supercell's average, in MoSi2's symmetry, and the atoms lie up to 0.09 Å from its sites. A learned potential took the relaxation's first steps, and DFT finished it.", "The formation energy is relative to antiferromagnetic bcc Cr, bcc Mo and diamond Si.", "The CrSi₂ on the hull lies 21 meV per atom below a measured form, which is in space group P6_422 (COD 1532201)."]}, "run_times": {"this_property": ["r²SCAN single point, 7 runs (9 atoms): from 5 s (100 k-points, spin-polarised) to 11 s (112 k-points) on 4 vCPUs, summing to 64 s.", "r²SCAN relaxation, 2 runs (9 atoms, 245 k-points, 5 steps): 10 to 14 s each on 4 vCPUs (AMD EPYC).", "r²SCAN relaxation (126 atoms, 2×2×2 k-mesh, 4 steps): 86 s on 16 vCPUs (AMD EPYC).", "r²SCAN single point with band energies, 7 runs (9 atoms): from 5 s (245 k-points, bands at 11 k-points) to 14 s (245 k-points, bands at 111 k-points) on 4 vCPUs (AMD EPYC), summing to 57 s.", "r²SCAN single point with band energies (126 atoms, 1 k-point, bands at 7 k-points): 52 s on 16 vCPUs (AMD EPYC).", "The learned potential PET-OMat, first guess at the structure, which DFT may not use (9 atoms): 7 s on 4 vCPUs (Intel Xeon).", "The learned potential PET-MAD, relaxations of the shaken end members, with the choice of their supercell (126 atoms): 31 s on 4 vCPUs (Intel Xeon).", "HSE06 single point with band energies, 4 runs (9 atoms, bands at 4 k-points): from 12 s (14 k-points) to 22 s (144 k-points) on 16 vCPUs (AMD EPYC), summing to 70 s.", "icet and the learned potential PET-MAD, search for a special quasirandom structure, and its relaxation to start DFT from (126 atoms): 36 s on 4 vCPUs (Intel Xeon).", "r²SCAN+SOC single point with band energies, 2 runs (9 atoms, 14 k-points, bands at 4 k-points): 13 to 14 s each on 4 vCPUs (AMD EPYC).", "HSE06 single point with unfolded bands (126 atoms, 1 k-point, bands at 3 k-points): 29 min on 16 vCPUs (AMD EPYC).", "Together these used 8.9 vCPU-hours.", "Its runs, timed or not, include those on its pure end members."]}}